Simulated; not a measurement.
{"formula": "Co3Pt12Cu", "space_group": "P4/mmm", "property": "plasma frequency and Fermi velocity", "method": {"name": "r²SCAN", "program": "The DFT code and BoltzTraP2 26.3.1", "known_error": "In our tests on 28 metals, its plasma frequencies missed the measured ones by 13% in the median and were mostly too high, most of all in the magnets Fe and FeSn, at 1.7 and 2.6 times the measured."}, "notes": ["BoltzTraP2 interpolated the bands from 3876 irreducible k-points. The sums over the Fermi surface are at 300 K, without spin–orbit coupling. The plasma frequency is Drude's, unscreened. All electrons are taken to have one mean free path λ, which isn't calculated. Correlations that make electrons heavier are left out.", "These are the figures of the magnetic order that is given, and can change much with that order.", "The remaining notes are on the crystal's structure and ground state.", "r²SCAN can give a metal moments that are too large, or that the real one lacks, and can choose the wrong order."], "caution": "The crystal's structure or ground state is in some doubt; see the notes after the results.", "values": {"plasma_frequency_eV": 5.28, "rms_fermi_velocity_1e5_m_per_s": 4.35, "resistivity_times_mean_free_path_1e-16_ohm_m2": 8.69, "lowest_plasma_frequency_eV": 5.19, "highest_plasma_frequency_eV": 5.33, "resistivity_times_mean_free_path_along_best_axis_1e-16_ohm_m2": 8.47, "resistivity_times_mean_free_path_along_worst_axis_1e-16_ohm_m2": 9.15, "spin_polarisation_of_current_percent": 25}, "structure": {"cell": {"a": 3.871, "c": 15.455}, "sites": [["Co", "1a", 0, 0, 0], ["Co", "2g", 0, 0, 0.2512], ["Pt", "1c", 0.5, 0.5, 0], ["Pt", "1d", 0.5, 0.5, 0.5], ["Pt", "2h", 0.5, 0.5, 0.2501], ["Pt", "4i", 0, 0.5, 0.1252], ["Pt", "4i", 0, 0.5, 0.3747], ["Cu", "1b", 0, 0, 0.5]], "relaxed_in": "r²SCAN", "starting_structure": "a calculated one from the Alexandria database"}, "ground_state": {"method": "r²SCAN", "program": "dft", "energy_above_hull_meV_per_atom": 0, "magnetic_order": "ferromagnetic", "kind_of_order_is_decided_in_this_method": false}, "notes_on_the_results": {"notes": ["The plasma frequency is 5.33 eV in the ab plane and 5.19 along c, with a root mean square of 5.28.", "The resistivity times λ is 8.47 × 10⁻¹⁶ Ω m² in the ab plane and 9.15 along c, with a harmonic mean of 8.69.", "The mean plasma frequency is 4.18 eV for the majority spin and 3.23 eV for the minority spin, which add in squares. In these sums the two spins have 0.37 and 0.44 states per eV and atom, with root-mean-square velocities of 5.10 and 3.61 × 10⁵ m/s. With one relaxation time, the current's spin polarisation is 25%, in favour of the majority spin.", "The remaining notes are on the crystal's structure and ground state.", "The magnetic order is undecided, since the lowest states are too close to rank with confidence."]}, "run_times": {"this_property": ["r²SCAN single point with band energies, 37 runs (16 atoms, 1,152 k-points, spin-polarised): from 49 s to 4.2 min (both of those: bands at 160 k-points) on 16 vCPUs, summing to 76 min.", "BoltzTraP2, band interpolation and Boltzmann transport, 5 runs (16 atoms): from 6 s (30 bands, 44 irreducible k-points) to 31 s (30 bands, 1,467 irreducible k-points) on 4 vCPUs (AMD EPYC), summing to 73 s.", "BoltzTraP2, band interpolation and Boltzmann transport (16 atoms, 30 bands, 3,876 irreducible k-points): 76 s on 32 vCPUs (AMD EPYC).", "Together these used 21 vCPU-hours."]}}